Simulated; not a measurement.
{"formula": "MgCN2", "space_group": "R-3m", "property": "point defect", "of": {"defect": "Ce on Mg's site"}, "method": {"name": "HSE06 supercell at one k-point, with the atoms held where r²SCAN left them after a search in PBEsol, and corrected for its size", "program": "VASP 6.6.1, with our DFT code for the band gap and the permittivities, and pydefect 0.10.1 for the correction", "known_error": "Levels of a 4f shell weren't checked against measurement, but in r²SCAN Eu's lay 1.1 and 2.9 eV nearer the valence band, in two crystals, than an empirical model of spectra puts them."}, "notes": ["Charges from +2 to −4 were calculated, in a supercell of 60 atoms whose images lie 9.5 Å apart. There, at one mean-value k-point, away from Γ, VASP relaxed 28 defect structures with PBEsol, and then, with r²SCAN, the best at each charge that the defect held. A relaxation stops, often at its first step in the second functional, once it is predicted to gain under 4 meV more in the first or 8 meV in the second, and that gain is counted. One that runs out of steps may have up to 50 meV left. The size correction (after Kumagai and Oba) uses a static permittivity of 6.1 to 12.1 by axis.", "VASP then ran HSE06 on six of the defect's structures and on the perfect cell, with the atoms held. Those are the states that were stable in r²SCAN or might become so, and the hybrid hasn't tested any other charge. The valence-band top is the perfect cell's highest level, moved by r²SCAN's step from its k-point to the true top, and the gap of 5.1 eV is HSE06's by our DFT code.", "Where Ce has a partly filled d or f shell, its levels are less sure, since its structures and spins are r²SCAN's, and a hybrid too can misplace such a shell. Spin–orbit coupling is left out, though it is strong in the f shell of Ce.", "Only the nearest neighbours are listed, so longer bonds may be left out.", "The remaining notes are on the crystal's structure and ground state.", "The gap in r²SCAN is typically 20 to 30% too narrow, by our tests."], "caution": "Some of these results are doubtful; see the notes after them.", "values": {"host_band_gap_eV": 5.08, "stable_charges": null, "transition_levels": [{"charges": "+2/+1", "above_valence_band_eV": 0.32, "below_conduction_band_eV": 4.76}, {"charges": "+1/-1", "above_valence_band_eV": null, "below_conduction_band_eV": null}]}, "structure": {"cell": {"a": 3.264, "c": 14.125}, "sites": [["Mg", "3a", 0, 0, 0], ["C", "3b", 0, 0, 0.5], ["N", "6c", 0, 0, 0.4134]], "relaxed_in": "r²SCAN", "starting_structure": "a calculated one from the Materials Project"}, "ground_state": {"method": "r²SCAN", "program": "our DFT code", "energy_above_hull_meV_per_atom": 0, "magnetic_order": "none"}, "notes_on_the_results": {"notes": ["The study in r²SCAN has these doubts. The closed shell at a charge of 0 came out unstable beside a stable open one, from whose structure it wasn't started. So a lower form or spin of it may have been missed, and its energy and levels aren't settled. The hybrid ran only on its structures, so a level beside a charge of 0 isn't settled here either.", "As the Fermi level rises through the gap, the defect's charge seems to go from +2 to +1, then −1. (+2/+1) lies 0.32 eV above the valence-band top and 4.76 eV below the conduction-band bottom. (+1/−1) isn't settled, and came out 3.76 eV above the valence-band top and 1.33 eV below the conduction-band bottom. It takes more than one electron at once (negative U), and there the charge 0 lies 0.84 eV higher.", "Counting from the valence-band top, the study from r²SCAN's energies, in the same gap, has (+2/+1) at 0.84 eV; (+1/−1) at 3.72 eV; (−1/−2) at 4.93 eV; (−2/−3) at 5.05 eV. Not all of that study's levels are settled.", "At a charge of +2, it has 6 N at 2.33 Å, where Mg had 6 N at 2.20 Å. At a charge of +1, with one unpaired electron and 98% of the atoms' spin on one Ce, it has 6 N at 2.42 Å, where Mg had 6 N at 2.20 Å. At a charge of −1, with one unpaired electron and 97% of the atoms' spin on one Ce, it has 6 N at 2.30 to 2.58 Å and 1 C at 2.40 Å, where Mg had 6 N at 2.20 Å, and lies 0.3 Å off the site.", "At a charge of −3, HSE06 leaves a force of 0.8 eV/Å, net of any in the perfect cell, on an atom of a localised state that misses being stable by 0.27 eV, so that state might gain up to some tenths of an eV by relaxing.", "HSE06 often makes so wide a gap too narrow, by a few tenths of an eV or, in the widest, by over 2 eV, so levels may lie further from one edge or both than is given, and one just inside the true gap may be missed.", "The remaining notes are on the crystal's structure and ground state.", "Learned potentials relaxed some other structures of this formula and put them higher, and DFT didn't calculate them, so one may still be lower."]}, "run_times": {"this_property": ["Our DFT code, r²SCAN single point (4 atoms, 196 k-points): 2 s on 4 vCPUs (AMD EPYC).", "Our DFT code, HSE06 single point with band energies (4 atoms, 108 k-points, bands at 3 k-points): 5 s on 16 vCPUs (AMD EPYC).", "Our DFT code, r²SCAN single point with band energies (4 atoms, 392 k-points, bands at 4 k-points): 2 s on 4 vCPUs (AMD EPYC).", "Our DFT code, r²SCAN DFPT Γ-point phonons, permittivity and Born charges with their ground state (4 atoms, 196 k-points, 196-point k-mesh for the density and further k-points of its own for the field's response): 5 s on 4 vCPUs (AMD EPYC).", "pydefect, finite-size charge corrections, 33 runs: 2 to 3 s each on 4 vCPUs (AMD EPYC), summing to 67 s.", "Its runs, timed or not, include those on the perfect crystal, and the semilocal search for the defect's structures."]}}